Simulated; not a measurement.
{"film": "amorphous Ga₂O₃", "gas": "HCl", "bond": "Ga–O", "reaction": "Ga–O + HCl → Ga–Cl + H–O", "method": "Plane-wave PAW DFT in VASP 6.6.1, at Γ, in fixed periodic cells with one molecule and no spin. The learned potential PET-MAD, with D3(BJ), proposed paths from each bond's roomiest sides, chose the bonds that DFT repeats, and chose the optimiser's steps. r²SCAN+rVV10 converged every minimum and saddle on its own forces at 400 eV, and relaxed down both sides of each saddle. Vibrations, and the energies that an outcome or a doubt quotes, are also at those settings. The other energies are single points at those structures, at 600 eV and with harder PAW datasets for most non-metals, in r²SCAN+rVV10, r²SCAN, rev-vdW-DF2 and PBE0-D3(BJ), of which the last three may prefer other structures. The top and the products were also tried as a triplet and with opposed spins, in r²SCAN+rVV10.", "cells": "The film is modelled by 6 periodic cells, with no surface, which were chosen from 8 for a low energy and a wide gap. First the learned potential PET-MAD-S 1.6 quenched them from the melt at a median of about 50 K/ps, with springs to keep hot anions from pairing. r²SCAN, in an earlier build of our DFT code, then aged each by keeping whichever of over 100 local disturbances lowered it, and r²SCAN+rVV10 relaxed it to zero stress. This record uses 3 of them, with their atoms relaxed again in VASP.", "atoms_in_a_cell": {"Ga": 42, "O": 63}, "check_against_measurements": "These reactions missed our check against the literature, which is thin, and covers only H₂O and H₂ at Si–O, Ge–O, Si–Si and Si–N. With zero-point energies, r²SCAN+rVV10's lowest energies of reaction were 0.5 to 1.6 eV under four measured enthalpies, in silica, a sodium silicate and amorphous silicon, with one sign right. That mean error of 1.1 eV, or 530% of their size, misses both our first mark of 35% and the looser 0.3 eV that replaced it. Looking afterwards, we found each measured value between our lowest and typical ones, so these quickly made cells' most strained bonds are probably weaker than those that such measurements see. Only two of three measured orders were right, as H₂ came out harder to free from silicon than from its nitride. Two barriers met their mark of 25% on average, which says little: H₂'s release from silicon was 36% too high, and SiO₂'s typical barrier for H₂O matched a value that a model only extrapolates from the growth of cracks.", "known_errors": "In 14 such reactions of small molecules, all four functionals put the top too low against CCSD(T), by 0.16 to 0.23 eV on average (12 to 18%). So their agreement doesn't bound the error, and a rate may be 10³ to 10⁴ times too high at 25 °C, though tunnelling would raise the true one. Their energies of reaction were 0.03 to 0.05 eV off (4 to 8%). At 26 bonds in films, none of them a sulphide or selenide, our second DFT code agreed in r²SCAN+rVV10 to about 0.01 eV (1 to 2%). So did a 2×2×2 mesh, but for In₂O₃ and silicon's Si–Si, where it was 0.05 to 0.08 eV higher (3 to 13%). The search can miss the molecule's lowest pose near a bond, which leaves a barrier too low. The rest is by the learned potential. In a cell twice as wide, tops moved by 0.05 eV on average (3%) and products by 0.08 eV (13%), mostly down. The choice of random bonds leaves a typical value unsure by about 0.2 eV (11% of a top, and 27% of an energy of reaction), and a lowest value depends on these cells' few most strained bonds. The search is less sure in a film with a metal. In three of six such cases, twice the effort found a top or products 0.3 to 0.4 eV lower (about half the lowest values' mean size). It moved medians by up to 0.4 eV (45% of their mean size) for H₂O, and by up to 1.9 eV (160%) for HBr in Al₂O₃, so a large molecule's typical values in a dense film mean little.", "definitions": "The molecule H–Y splits across one of the film's bonds M–X, to give M–Y and X–H. Here M is Ga, X is O, and Y is the molecule's Cl. At a metal, Y usually ends among several cations, of which M is only one and needn't be the nearest, so a film's different bonds can give much the same products. Energies over the free gas include the strain of making room in a cell of fixed volume, which a surface would spare, and which can outweigh the bonds' own energies in a dense film or for a large molecule. The molecule reacts alone, inside the film. A second molecule, a surface, a charge or a radical can lower the barrier greatly. Other reactions, as where H goes to an atom that isn't bonded to M, weren't searched, and may be easier or end lower. These products too may lie lower once they have moved further apart. The top is the path's highest saddle, and the barrier counts from the lowest minimum found before it, which is usually the intact molecule near the bond or bound to M. Its way through the film to that minimum isn't included, and may be the slower step. The potential also proposed other forms of the molecule and of the products near the path's two ends, and the ways between those and the path weren't followed. The energy of reaction is that of the products' lowest form found. Where the film relaxed lower once the gas was taken away, energies count from that. Rates are for one bond, by harmonic transition-state theory, with no tunnelling or back reaction. Only the molecule, M, X and X's own H vibrate, none more softly than 60 cm⁻¹. A prefactor goes with the barrier as given, and so holds the zero-point term. The rate at 1 bar is the rate once there times the chance that a molecule is there, in equilibrium with an ideal gas, and free energies have each gas at 1 bar. The film needn't last at these temperatures.", "search": "The cells have 575 such bonds. The potential searched 24 at random, and 24 more whose tops or products were their cell's lowest in a quicker look at the rest. At the random ones it found the molecule falling apart once it was put there at 15, the molecule splitting at another bond first at 5, products that didn't last at 2, a saddle at 1 and no path at 1. Those counts aren't DFT's.", "summary_eV": {"the lowest top over the free gas": {"note": "Of the 6 bonds studied, the molecule falls apart with no barrier once it's put there at 3, splits at another bond first at 2 and falls apart from a start with the bond already open at 1. The lowest start from which it falls apart lies about 0.2 eV under the free gas, in r²SCAN+rVV10. By the potential, the molecule splits at another bond first at 5 of 24 random bonds, so it may have easier ways to react."}, "the barrier at the bond with the lowest top": {"note": "Of the 6 bonds studied, the molecule falls apart with no barrier once it's put there at 3, splits at another bond first at 2 and falls apart from a start with the bond already open at 1. By the potential, the molecule splits at another bond first at 5 of 24 random bonds, so it may have easier ways to react."}, "the lowest energy of reaction": {"r²SCAN+rVV10": -1.69, "r²SCAN": -1.3, "rev-vdW-DF2": -1.36, "PBE0-D3(BJ)": -1.65, "note": "M and X stay bonded."}, "a typical top over the free gas": {"note": "Of the 3 typical bonds studied, the molecule falls apart with no barrier once it's put there at 2 and falls apart from a start with the bond already open at 1."}, "a typical barrier": {"note": "None is given at a metal, where it would mostly measure dragging a bound molecule from another cation to a crowded bond."}, "a typical energy of reaction": {"r²SCAN+rVV10": 0.58, "r²SCAN": 0.97, "rev-vdW-DF2": 0.89, "PBE0-D3(BJ)": 0.63, "note": "It's over 3 bonds. M and X stay bonded at 2 of them. A doubt at one of them: With the gas taken from the path's start, the film relaxes to a form 0.87 eV over its first, so energies over the bare film may be too high by as much."}}, "methods_agree_on": {"the sign of the lowest energy of reaction": true, "the sign of a typical energy of reaction": true, "the order of their energies of reaction": false}, "bonds": [{"cell": 1, "atoms_M_and_X": [14, 69], "chosen_for": "a low top and low products", "outcome": "Once put beside the bond, the molecule falls apart with no barrier. It was let go from a structure that the potential had relaxed with the molecule held together, which is no minimum, and which r²SCAN+rVV10 at 400 eV puts about 0.2 eV under the free gas. The products' lowest form is 0.30 eV under the path's own end. M and X stay bonded in the products.", "over_the_free_gas_and_the_bare_film_eV": {"products": {"r²SCAN+rVV10": -1.69, "r²SCAN": -1.3, "rev-vdW-DF2": -1.36, "PBE0-D3(BJ)": -1.65}}, "r²SCAN+rVV10": {"zero-point_energies_to_add_eV": {"products": 0.15}, "bare_film": {"M's_neighbours_Å": "O 1.79, O 1.85, O 1.89, O 1.91", "X's_neighbours_Å": "Ga 1.79, Ga 1.81", "angles_at_X_from_M_degrees": [103], "distances_Å": {"M–X": 1.79}, "Bader_charges": {"M": 1.9, "X": -1.23}, "gap_at_Γ_eV": {"r²SCAN+rVV10": 2.6, "PBE0-D3(BJ)": 4.58}}, "products": {"distances_Å": {"M–X": 2.05, "M–Y": 2.29, "Y–H": 3.81, "X–H": 0.98}, "Bader_charges": {"M": 1.95, "X": -1.28, "Y": -0.67, "H": 0.64}, "Y's_neighbours_Å": "Ga 2.29", "other_bonds_changed": {"made": {"Ga(M)–O": 1}, "parted": {"Ga–O": 1}}, "gap_at_Γ_eV": {"r²SCAN+rVV10": 2.51, "PBE0-D3(BJ)": 4.37}}, "atoms_about_M_in_the_products_Å": "Ga(M) 0.00 0.00 0.00; O -0.40 1.79 -0.55; O -1.97 -0.37 0.13; O 0.36 0.92 1.79; O(X) -0.01 -1.27 -1.61; O -0.04 -1.75 1.08; Cl(Y) 2.27 -0.05 -0.29; H(H) -0.80 -1.26 -2.19; Ga 0.01 -2.77 -0.48; Ga -0.32 2.76 1.11; Ga -1.96 -1.70 1.51; O -1.05 1.04 -3.46; O -1.66 -3.57 -0.57; O -1.60 -1.73 -3.93; Ga 0.00 -2.31 -4.81", "rates": {"25 °C": {"free_energy_of_reaction_eV": -1.1}, "400 °C": {"free_energy_of_reaction_eV": -0.53}, "900 °C": {"free_energy_of_reaction_eV": 0.2}}}}, {"cell": 1, "atoms_M_and_X": [31, 44], "chosen_for": "a low top", "outcome": "By DFT, the molecule splits at another bond first, so only these products are given, as DFT relaxed them from the potential's.", "over_the_free_gas_and_the_bare_film_eV": {"products": {"r²SCAN+rVV10": -0.22, "r²SCAN": 0.17, "rev-vdW-DF2": 0.03, "PBE0-D3(BJ)": -0.18}}, "r²SCAN+rVV10": {"zero-point_energies_to_add_eV": {"products": 0.19}, "bare_film": {"M's_neighbours_Å": "O 1.91, O 1.92, O 1.93, O 1.95, O 2.03", "X's_neighbours_Å": "Ga 1.91, Ga 2.03, Ga 2.14, Ga 2.21", "angles_at_X_from_M_degrees": [92, 94, 138], "distances_Å": {"M–X": 2.03}, "Bader_charges": {"M": 1.96, "X": -1.32}, "gap_at_Γ_eV": {"r²SCAN+rVV10": 2.6, "PBE0-D3(BJ)": 4.58}}, "products": {"distances_Å": {"M–X": 2.93, "M–Y": 2.4, "Y–H": 2.93, "X–H": 0.99}, "Bader_charges": {"M": 1.92, "X": -1.32, "Y": -0.63, "H": 0.62}, "Y's_neighbours_Å": "Ga 2.36, Ga 2.40", "other_bonds_changed": {"made": {"Ga–Cl(Y)": 1, "Ga–O(X)": 1}, "parted": {"Ga–O(X)": 1}}, "gap_at_Γ_eV": {"r²SCAN+rVV10": 2.08, "PBE0-D3(BJ)": 4.03}}, "atoms_about_M_in_the_products_Å": "Ga(M) 0.00 0.00 0.00; O 1.64 0.46 -0.76; O 0.19 0.92 1.65; O -1.40 1.30 -0.22; O -0.41 -1.73 0.80; H(H) -2.25 -0.17 -0.08; Cl(Y) -0.35 -1.09 -2.11; O(X) -2.74 -1.01 -0.30; Ga -1.34 2.18 1.55; Ga -2.23 -2.42 0.98; Ga -2.99 1.59 -1.22; O -2.38 1.10 2.60; Ga -2.68 -1.40 -2.39; O -3.13 0.39 -2.71; O -4.21 1.15 0.05; O -2.58 -3.81 -0.82; Ga -4.69 -0.66 0.49; O -4.22 -2.51 0.99; O -2.21 -2.66 -3.62; O -4.39 -2.13 -2.03; Ga -4.49 -3.40 -0.60", "rates": {"25 °C": {"free_energy_of_reaction_eV": 0.42}, "400 °C": {"free_energy_of_reaction_eV": 1.03}, "900 °C": {"free_energy_of_reaction_eV": 1.83}}}}, {"cell": 1, "atoms_M_and_X": [35, 58], "chosen_for": "a low top", "outcome": "By DFT, the molecule splits at another bond first, so only these products are given, as DFT relaxed them from the potential's. M and X stay bonded in the products.", "over_the_free_gas_and_the_bare_film_eV": {"products": {"r²SCAN+rVV10": -0.51, "r²SCAN": -0.11, "rev-vdW-DF2": -0.22, "PBE0-D3(BJ)": -0.48}}, "r²SCAN+rVV10": {"zero-point_energies_to_add_eV": {"products": 0.15}, "bare_film": {"M's_neighbours_Å": "O 1.84, O 1.84, O 1.85, O 1.86", "X's_neighbours_Å": "Ga 1.84, Ga 1.89, Ga 2.00", "angles_at_X_from_M_degrees": [94, 118], "distances_Å": {"M–X": 1.84}, "Bader_charges": {"M": 1.92, "X": -1.25}, "gap_at_Γ_eV": {"r²SCAN+rVV10": 2.6, "PBE0-D3(BJ)": 4.58}}, "products": {"distances_Å": {"M–X": 1.95, "M–Y": 2.37, "Y–H": 2.45, "X–H": 1.0}, "Bader_charges": {"M": 1.94, "X": -1.32, "Y": -0.68, "H": 0.68}, "Y's_neighbours_Å": "Ga 2.37, Ga 2.54", "other_bonds_changed": {"made": {"Ga–Cl(Y)": 1}, "parted": {"Ga–O(X)": 1}}, "gap_at_Γ_eV": {"r²SCAN+rVV10": 2.57, "PBE0-D3(BJ)": 4.55}}, "atoms_about_M_in_the_products_Å": "Ga(M) 0.00 0.00 0.00; O -0.41 1.58 -0.92; O -1.74 -0.75 0.17; O 0.66 -1.41 -1.10; O(X) 1.86 0.24 0.53; Cl(Y) -0.18 1.23 2.02; H(H) 2.13 0.73 1.35; O 0.53 -2.27 1.41; Ga -1.30 -2.08 1.39; Ga 1.19 2.59 -0.96; Ga 3.23 -0.07 -0.69; O 2.95 1.86 -1.28; O 3.18 -2.03 -0.47; O 1.98 3.36 0.61; O 3.22 1.13 2.79; Ga -2.33 3.13 2.14; O -2.54 1.72 3.44; Ga -0.88 2.03 4.32; Ga 3.06 -0.40 3.78; O 0.99 2.10 4.64", "rates": {"25 °C": {"free_energy_of_reaction_eV": 0.07}, "400 °C": {"free_energy_of_reaction_eV": 0.65}, "900 °C": {"free_energy_of_reaction_eV": 1.41}}}}, {"cell": 2, "atoms_M_and_X": [21, 46], "chosen_for": "being typical", "outcome": "Once put beside the bond, the molecule falls apart with no barrier. It was let go from a structure that the potential had relaxed with the molecule held together, which is no minimum, and which r²SCAN+rVV10 at 400 eV puts about 2.5 eV over the free gas. The products' lowest form is 0.16 eV under the path's own end. M and X stay bonded in the products.", "over_the_free_gas_and_the_bare_film_eV": {"products": {"r²SCAN+rVV10": 0.27, "r²SCAN": 0.67, "rev-vdW-DF2": 0.62, "PBE0-D3(BJ)": 0.34}}, "r²SCAN+rVV10": {"zero-point_energies_to_add_eV": {"products": 0.17}, "bare_film": {"M's_neighbours_Å": "O 1.83, O 1.85, O 1.89, O 1.92", "X's_neighbours_Å": "Ga 1.85, Ga 1.90, Ga 1.90", "angles_at_X_from_M_degrees": [113, 130], "distances_Å": {"M–X": 1.85}, "Bader_charges": {"M": 1.92, "X": -1.29}, "gap_at_Γ_eV": {"r²SCAN+rVV10": 2.4, "PBE0-D3(BJ)": 4.38}}, "products": {"distances_Å": {"M–X": 1.97, "M–Y": 2.43, "Y–H": 3.66, "X–H": 0.99}, "Bader_charges": {"M": 1.92, "X": -1.29, "Y": -0.62, "H": 0.63}, "Y's_neighbours_Å": "Ga 2.38, Ga 2.41, Ga 2.43", "other_bonds_changed": {"made": {"Ga–O": 4, "Ga–Cl(Y)": 2}, "parted": {"Ga–O(X)": 1, "Ga–O": 2}}, "gap_at_Γ_eV": {"r²SCAN+rVV10": 2.55, "PBE0-D3(BJ)": 4.53}}, "atoms_about_M_in_the_products_Å": "Ga(M) 0.00 0.00 0.00; O -0.23 -1.66 -0.81; O 1.50 -0.21 1.12; O -1.02 0.16 1.58; O(X) 0.28 1.94 -0.11; Cl(Y) -1.52 0.60 -1.80; H(H) 0.38 2.33 0.80; Ga 0.48 -0.16 2.68; O 2.51 0.58 -1.22; Ga 1.96 2.42 -0.88; Ga -2.64 -1.54 -1.79; O -2.63 2.44 0.27; O 3.07 2.84 0.55; O 0.69 3.63 2.10; Ga -1.74 3.88 -0.38; Ga -1.17 1.53 -3.96; O 1.41 4.31 -0.78; Ga 1.73 2.90 3.39; O -0.97 5.01 0.84; Ga -4.19 1.12 -2.83; Ga 1.07 5.03 0.93; O -2.98 0.74 -4.28", "rates": {"25 °C": {"free_energy_of_reaction_eV": 0.9}, "400 °C": {"free_energy_of_reaction_eV": 1.51}, "900 °C": {"free_energy_of_reaction_eV": 2.32}}}, "doubts": ["Some of these results are doubtful; see the notes after them."], "notes_on_the_results": {"doubts": ["With the gas taken from the path's start, the film relaxes to a form 0.87 eV over its first, so energies over the bare film may be too high by as much."]}}, {"cell": 2, "atoms_M_and_X": [32, 53], "chosen_for": "being typical", "outcome": "With the bond already open, the molecule falls apart. It was let go from a structure that the potential had relaxed with the molecule held together, which is no minimum, and which r²SCAN+rVV10 at 400 eV puts about 2.4 eV over the free gas. The products' lowest form is 0.07 eV under the path's own end.", "over_the_free_gas_and_the_bare_film_eV": {"products": {"r²SCAN+rVV10": 0.69, "r²SCAN": 1.06, "rev-vdW-DF2": 1.1, "PBE0-D3(BJ)": 0.72}}, "r²SCAN+rVV10": {"zero-point_energies_to_add_eV": {"products": 0.18}, "bare_film": {"M's_neighbours_Å": "O 1.86, O 1.98, O 1.99, O 1.99, O 2.01, O 2.11", "X's_neighbours_Å": "Ga 1.82, Ga 1.89, Ga 2.01", "angles_at_X_from_M_degrees": [107, 131], "distances_Å": {"M–X": 2.01}, "Bader_charges": {"M": 2.02, "X": -1.3}, "gap_at_Γ_eV": {"r²SCAN+rVV10": 2.4, "PBE0-D3(BJ)": 4.38}}, "products": {"distances_Å": {"M–X": 3.51, "M–Y": 2.29, "Y–H": 2.45, "X–H": 0.97}, "Bader_charges": {"M": 1.94, "X": -1.28, "Y": -0.62, "H": 0.61}, "Y's_neighbours_Å": "Ga 2.29, Ga 2.32", "other_bonds_changed": {"made": {"Ga–O": 5, "Ga–O(X)": 1, "Ga–Cl(Y)": 1}, "parted": {"Ga–O": 4, "Ga(M)–O": 1, "Ga–O(X)": 1}}, "gap_at_Γ_eV": {"r²SCAN+rVV10": 2.57, "PBE0-D3(BJ)": 4.54}}, "atoms_about_M_in_the_products_Å": "Ga(M) 0.00 0.00 0.00; O -0.68 -1.45 0.85; O -0.47 1.78 0.45; O 1.55 -0.05 1.09; O -1.66 0.22 -1.15; Cl(Y) 1.15 -0.96 -1.74; O 1.89 1.75 -0.86; H(H) 0.41 -2.97 -0.54; Ga -1.64 -3.04 0.54; O(X) -0.34 -3.33 -1.05; Ga -0.21 -2.48 -2.85; Ga 3.08 1.18 -2.22; O -3.13 -2.47 -0.41; O 1.04 -3.95 1.48; O 3.80 -0.58 -2.54; O 0.79 -1.91 -4.38; Ga 2.38 -4.48 0.29; O 2.12 -4.41 -1.56; O -1.59 -4.88 0.77; O -0.21 -4.31 -3.38; Ga 0.55 -5.24 -1.95", "rates": {"25 °C": {"free_energy_of_reaction_eV": 1.31}, "400 °C": {"free_energy_of_reaction_eV": 1.93}, "900 °C": {"free_energy_of_reaction_eV": 2.71}}}}, {"cell": 3, "atoms_M_and_X": [36, 50], "chosen_for": "being typical", "outcome": "Once put beside the bond, the molecule falls apart with no barrier. It was let go from a structure that the potential had relaxed with the molecule held together, which is no minimum, and which r²SCAN+rVV10 at 400 eV puts about 2.5 eV over the free gas. M and X stay bonded in the products.", "over_the_free_gas_and_the_bare_film_eV": {"products": {"r²SCAN+rVV10": 0.77, "r²SCAN": 1.17, "rev-vdW-DF2": 0.95, "PBE0-D3(BJ)": 0.83}}, "r²SCAN+rVV10": {"zero-point_energies_to_add_eV": {"products": 0.16}, "bare_film": {"M's_neighbours_Å": "O 1.80, O 1.84, O 1.85, O 1.89", "X's_neighbours_Å": "Ga 1.84, Ga 1.87, Ga 2.02", "angles_at_X_from_M_degrees": [114, 114], "distances_Å": {"M–X": 1.84}, "Bader_charges": {"M": 1.93, "X": -1.3}, "gap_at_Γ_eV": {"r²SCAN+rVV10": 2.53, "PBE0-D3(BJ)": 4.52}}, "products": {"distances_Å": {"M–X": 1.85, "M–Y": 2.46, "Y–H": 2.71, "X–H": 1.02}, "Bader_charges": {"M": 1.94, "X": -1.31, "Y": -0.69, "H": 0.65}, "Y's_neighbours_Å": "Ga 2.38, Ga 2.46, Ga 2.63", "other_bonds_changed": {"made": {"Ga–Cl(Y)": 2, "Ga–O": 3, "Ga(M)–O": 1}, "parted": {"Ga–O": 1, "Ga–O(X)": 1, "Ga(M)–O": 1}}, "gap_at_Γ_eV": {"r²SCAN+rVV10": 2.4, "PBE0-D3(BJ)": 4.32}}, "atoms_about_M_in_the_products_Å": "Ga(M) 0.00 0.00 0.00; O -0.44 -0.04 -1.75; O 0.47 1.69 0.60; O(X) -0.31 -1.05 1.50; O 1.69 -0.67 -0.66; H(H) -1.21 -0.86 1.93; Cl(Y) -2.40 0.54 -0.06; Ga 1.27 0.29 -2.58; O 2.16 0.12 2.19; Ga 0.71 -0.84 3.08; O 0.88 -3.19 -0.15; O -2.49 -2.38 0.29; O -0.01 0.86 3.52; O -1.89 2.33 2.17; Ga -1.03 -3.61 0.32; O -2.38 -0.69 2.90; O -0.17 -3.71 2.00; Ga -3.34 1.14 2.32; Ga -3.44 -1.72 1.75; O 1.91 -2.29 3.03; Ga -4.78 0.51 -0.07; O -0.15 -1.55 4.64; O -4.61 -0.32 1.64; O -4.32 2.23 0.97; Ga -1.99 -1.11 4.68", "rates": {"25 °C": {"free_energy_of_reaction_eV": 1.38}, "400 °C": {"free_energy_of_reaction_eV": 2.0}, "900 °C": {"free_energy_of_reaction_eV": 2.81}}}}], "run_times": ["r²SCAN+rVV10 relaxation of the film alone, in VASP, 3 runs (105 atoms): 396 to 876 s each on 16 vCPUs (AMD EPYC, Intel Xeon).", "a search for the reaction's paths with the learned potential PET-MAD and D3(BJ), 3 runs (107 atoms): 5,456 to 8,683 s each on 8 vCPUs (AMD EPYC).", "r²SCAN+rVV10 search for the saddle and its two sides, in VASP, with the learned potential PET-MAD choosing the steps, 6 runs (107 atoms): 1,252 to 5,402 s each on 16 vCPUs (AMD EPYC, Intel Xeon).", "r²SCAN+rVV10 relaxation of the products, in VASP, with the learned potential PET-MAD choosing the steps, 6 runs (107 atoms): 368 to 758 s each on 16 vCPUs (AMD EPYC, Intel Xeon).", "single points in r²SCAN+rVV10, then rev-vdW-DF2, then r²SCAN, then PBE0-D3(BJ), in VASP, 10 runs (2 to 107 atoms): 176 to 4,632 s each on 16 vCPUs (AMD EPYC, Intel Xeon).", "r²SCAN+rVV10 vibrations of the reacting atoms, by finite differences, in VASP, 12 runs (105 to 107 atoms): 1,255 to 3,065 s each on 16 vCPUs (AMD EPYC, Intel Xeon).", "r²SCAN+rVV10 single points with no spin, opposed spins and as a triplet, in VASP, 6 runs (107 atoms): 1,363 to 5,524 s each on 16 vCPUs (AMD EPYC, Intel Xeon).", "r²SCAN+rVV10 relaxation of the film once the gas is taken out, in VASP, with the learned potential PET-MAD choosing the steps, 6 runs (105 atoms): 835 to 3,809 s each on 16 vCPUs (AMD EPYC, Intel Xeon).", "r²SCAN+rVV10 relaxation and vibrations of the free gas, in VASP (2 atoms): 303 s on 16 vCPUs (Intel Xeon)."]}